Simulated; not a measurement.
{"formula": "PaCr2B6", "space_group": "Immm", "property": "orbital make-up of the electronic states", "method": {"name": "r²SCAN, with Löwdin's projections of the states", "program": "our DFT code", "known_error": "In our tests on 61 crystals, our DFT code and VASP agreed within 0.05 eV on a centre and 1 point on a share nine times in ten, but another choice of orbitals often changes a share by 10 to 60% of itself, and typically moves a centre by 0.1 eV, or by 0.3 for an early metal's d and 0.7 for a metal's p."}, "notes": ["Our DFT code projects the states on free atoms' orbitals, made orthogonal by Löwdin's method, and our own script averages over energy, so counts and shares are approximate.", "A shell's centre is the mean energy of the middle 80% of its filled states, over all its element's atoms, and its marks are the means around their 10% and 90% points. Its count includes its share of the bonds, so a formally empty shell has one too.", "Energies are from the Fermi level, and states are counted down to −12 eV, or −17 for Pa 6d, Cr 3d and B 2p. A shell may have gaps between its marks, so its centre is a mean and needn't be a level. Weight in a distant band can pull a mark far out, and the centre too.", "In reality the 5f states of Pa are much changed by spin–orbit coupling and by correlation, which are left out, so their figures are only a rough guide.", "Densities of states are of both spins, and are converged to about 5%, except beside narrow peaks and in dips. Those at the Fermi level are averaged over about 0.1 eV, so beside a steep edge they take in its tail.", "The rest of the states lies in shells that aren't named, such as most elements' outer s, or in no orbital, as between the atoms. Most metals' empty p shells aren't projected on, so their neighbours' counts and shares take in part of that weight.", "The d shell of Pa is wide enough to take in part of the neighbours' states, so its weight in the filled states and at the Fermi level can be too high.", "The remaining notes are on the crystal's structure and ground state.", "Few compounds of Pa have been made, so a missing competing phase is likelier than usual.", "DFT can miss strong correlation in the 5f bands of protactinium, so the real states at the Fermi level may be quite different."], "structure": {"cell": {"a": 3.053, "b": 6.44, "c": 8.287}, "sites": [["Pa", "2a", 0, 0, 0], ["Cr", "4j", 0.5, 0, 0.3444], ["B", "4h", 0, 0.1437, 0.5], ["B", "8l", 0, 0.239, 0.3046]], "relaxed_in": "r²SCAN", "starting_structure": "a calculated one, made by putting other elements into a structure from the Materials Project or the Crystallography Open Database and relaxing it with the learned potential PET-OMat"}, "values": {"filled_shells": {"Pa 6d": {"electrons_per_atom": 2.6, "centre_eV": -4.76, "lower_mark_eV": -11.0, "upper_mark_eV": -1.3}, "Pa 5f": {"electrons_per_atom": 1.8, "centre_eV": -1.61, "lower_mark_eV": -5.2, "upper_mark_eV": -0.3}, "Cr 3d": {"electrons_per_atom": 5.1, "centre_eV": -2.97, "lower_mark_eV": -7.4, "upper_mark_eV": -0.6}, "B 2p": {"electrons_per_atom": 2.4, "centre_eV": -5.3, "lower_mark_eV": -10.0, "upper_mark_eV": -2.3}}, "states_at_the_fermi_level_per_eV_per_atom": 0.44, "mean_states_per_eV_per_atom_in_ranges_from_the_fermi_level": {"−1.5 to 0 eV": 0.38, "−0.3 to 0 eV": 0.3, "0 to 0.3 eV": 0.42, "0 to 1.5 eV": 0.78}, "shares_at_the_fermi_level_percent": {"Cr 3d": 58, "Pa 5f": 24, "B 2p": 13, "Pa 6d": 4, "the rest": 1}, "states_at_the_fermi_level_per_eV_per_atom_of_its_element": {"Pa 6d": 0.17, "Pa 5f": 0.93, "Cr 3d": 1.14, "B 2p": 0.084}}, "ground_state": {"method": "r²SCAN", "program": "our DFT code", "energy_above_hull_meV_per_atom": 0, "magnetic_order": "none"}, "notes_on_the_results": {"notes": ["Within 1.5 eV of the Fermi level the density of states, per eV and atom and averaged over about 0.1 eV, is highest (1.06) at +1.25 eV. Within 1.5 eV of the Fermi level it is lowest (0.19) at −0.30 eV."]}, "run_times": {"this_property": ["Our DFT code, r²SCAN single point with density of states, 4 runs (9 atoms, 24×24×24 k-mesh for the density of states, spin-polarised): from 63 s (13×13×13 k-mesh) to 3.2 min (19×19×19 k-mesh) on 16 vCPUs (AMD EPYC), summing to 7.8 min."]}}